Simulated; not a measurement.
{"formula": "Zr3Co8Pt", "space_group": "R3m", "property": "plasma frequency and Fermi velocity", "method": {"name": "r²SCAN", "program": "The DFT code and BoltzTraP2 26.3.1", "known_error": "In our tests on 28 metals, its plasma frequencies missed the measured ones by 13% in the median and were mostly too high, most of all in the magnets Fe and FeSn, at 1.7 and 2.6 times the measured."}, "notes": ["BoltzTraP2 interpolated the bands from 396 irreducible k-points. The sums over the Fermi surface are at 300 K, without spin–orbit coupling. The plasma frequency is Drude's, unscreened. All electrons are taken to have one mean free path λ, which isn't calculated. Correlations that make electrons heavier are left out.", "These are the figures of the magnetic order that is given, and can change much with that order.", "The remaining notes are on the crystal's structure and ground state.", "r²SCAN puts the magnetic metals Cr, Fe and Co too low in energy beside many of their compounds, so one that has been made can seem unstable, most of all where that element is among its competing phases.", "r²SCAN can give a metal moments that are too large, or that the real one lacks, and can choose the wrong order."], "structure": {"cell": {"a": 4.87, "c": 23.78}, "sites": [["Zr", "3a", 0, 0, 0], ["Zr", "3a", 0, 0, 0.1301], ["Zr", "3a", 0, 0, 0.5155], ["Co", "3a", 0, 0, 0.3208], ["Co", "3a", 0, 0, 0.8186], ["Co", "9b", 0.1666, 0.8334, 0.4021], ["Co", "9b", 0.1707, 0.8293, 0.9025], ["Pt", "3a", 0, 0, 0.6347]], "relaxed_in": "r²SCAN", "starting_structure": "a calculated one from the Alexandria database"}, "values": {"plasma_frequency_eV": 2.25, "rms_fermi_velocity_1e5_m_per_s": 1.95, "resistivity_times_mean_free_path_1e-16_ohm_m2": 23.6, "lowest_plasma_frequency_eV": 1.87, "highest_plasma_frequency_eV": 2.42, "resistivity_times_mean_free_path_along_best_axis_1e-16_ohm_m2": 22.5, "resistivity_times_mean_free_path_along_worst_axis_1e-16_ohm_m2": 26.2, "spin_polarisation_of_current_percent": 69}, "ground_state": {"method": "r²SCAN", "program": "dft", "energy_above_hull_meV_per_atom": 68, "magnetic_order": "ferromagnetic"}, "notes_on_the_results": {"notes": ["The plasma frequency is 2.42 eV in the ab plane and 1.87 along c, with a root mean square of 2.25.", "The resistivity times λ is 22.5 × 10⁻¹⁶ Ω m² in the ab plane and 26.2 along c, with a harmonic mean of 23.6.", "The mean plasma frequency is 2.07 eV for the majority spin and 0.88 eV for the minority spin, which add in squares. In these sums the two spins have 0.26 and 0.43 states per eV and atom, with root-mean-square velocities of 2.92 and 0.97 × 10⁵ m/s. With one relaxation time, the current's spin polarisation is 69%, in favour of the majority spin."]}, "run_times": {"this_property": ["r²SCAN single point with band energies, 6 runs (12 atoms, 784 k-points, spin-polarised): from 60 s (bands at 198 k-points) to 3.0 min (bands at 320 k-points) on 16 vCPUs (Intel Xeon), summing to 9.8 min.", "BoltzTraP2, band interpolation and Boltzmann transport, 3 runs (12 atoms): from 6 s (20 bands, 58 irreducible k-points) to 9 s (21 bands, 396 irreducible k-points) on 4 vCPUs (AMD EPYC), summing to 22 s.", "Together these used 2.6 vCPU-hours."]}}